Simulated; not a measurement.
{"formula": "C9H17NO2", "space_group": "P-1", "property": "effective masses", "method": {"name": "r²SCAN+rVV10 without spin–orbit coupling or phonons, as the bare bands' conductivity masses, averaged over each edge's carriers at 300 K", "program": "The DFT code and BoltzTraP2 26.3.1"}, "notes": ["A carrier's mass is the harmonic mean over directions.", "The distance to the next band is the least at one k-point, among the states within 0.1 eV of the edge.", "A density-of-states mass gives the effective density of states at 300 K, and can lie under the conductivity mass where a band isn't parabolic.", "Values are capped at 50 mₑ. A heavier mass is only rough, and the interpolation's noise can make it far too light.", "Coordinates of k are in the reciprocal axes of the conventional cell.", "The remaining notes are on the crystal's structure and ground state.", "In a crystal of molecules, the gap in r²SCAN+rVV10 was typically 35 to 45% narrower than by G₀W₀ in our tests."], "values": {"electron_mass_mₑ": 3.8, "electron_masses_by_direction_mₑ": {"at 11° from a": 2.4, "at 8° from b": 3.4, "at 6° from the normal to the ab plane": 13}, "electron_density_of_states_mass_mₑ": 4.8, "effective_density_of_conduction_states_at_300_K_per_cm3": 2.6e+20, "conduction_bottom_at": "near k = (0.34, −0.23, 0.32)", "distance_to_the_next_conduction_band_eV": 0.21, "hole_mass_mₑ": 13, "hole_masses_by_direction_mₑ": {"at 4° from b": 5.6, "at 26° from [10−1]": 24, "at 27° from [101]": "over 50"}, "hole_density_of_states_mass_mₑ": 11, "effective_density_of_valence_states_at_300_K_per_cm3": 8.7e+20, "valence_top_at": "zone-boundary point k = (0, 0, 0.5)", "distance_to_the_next_valence_band_eV": 0.0}, "structure": {"cell": {"a": 5.233, "b": 6.257, "c": 13.526, "alpha": 93.66, "beta": 99.61, "gamma": 106.22}, "sites": [["C", "2i", 0.0471, 0.2635, 0.4231], ["C", "2i", 0.1316, 0.2861, 0.2378], ["C", "2i", 0.1665, 0.4035, 0.3441], ["C", "2i", 0.1623, 0.7964, 0.8209], ["C", "2i", 0.1847, 0.1784, 0.903], ["C", "2i", 0.2642, 0.8141, 0.5961], ["C", "2i", 0.2712, 0.1431, 0.7268], ["C", "2i", 0.2988, 0.0511, 0.8286], ["C", "2i", 0.399, 0.0558, 0.6457], ["H", "2i", 0.0802, 0.5441, 0.3374], ["H", "2i", 0.0417, 0.7771, 0.9618], ["H", "2i", 0.0569, 0.1221, 0.6977], ["H", "2i", 0.1266, 0.1195, 0.4301], ["H", "2i", 0.1232, 0.3672, 0.4962], ["H", "2i", 0.1051, 0.5467, 0.9148], ["H", "2i", 0.2192, 0.1465, 0.2396], ["H", "2i", 0.2489, 0.4072, 0.1952], ["H", "2i", 0.2858, 0.7108, 0.7859], ["H", "2i", 0.3323, 0.7992, 0.5244], ["H", "2i", 0.3387, 0.6969, 0.6409], ["H", "2i", 0.3836, 0.479, 0.3729], ["H", "2i", 0.3696, 0.7752, 0.9649], ["H", "2i", 0.364, 0.3247, 0.7421], ["H", "2i", 0.3936, 0.1651, 0.586], ["H", "2i", 0.3857, 0.9195, 0.3242], ["H", "2i", 0.5145, 0.0813, 0.8604], ["O", "2i", 0.0049, 0.2663, 0.8684], ["O", "2i", 0.2783, 0.1868, 0.9963], ["N", "2i", 0.1714, 0.7217, 0.9238]], "relaxed_in": "r²SCAN+rVV10", "starting_structure": "a measured one from the Crystallography Open Database"}, "ground_state": {"method": "r²SCAN+rVV10", "program": "dft", "energy_above_hull_meV_per_atom": 78, "magnetic_order": "none"}, "notes_on_the_results": {"notes": ["Holes, whose edge lies at the zone-boundary point k = (0, 0, 0.5): 5.58 mₑ at 4° from b, 24.3 at 26° from [10−1] and 68 at 27° from [101], with a harmonic mean of 12.8. Their density-of-states mass, with all bands and valleys, is 10.6 mₑ. At the edge's own wavevector, the next band lies 0.12 eV lower. Among the states within 0.1 eV of the edge, that vertical distance falls to zero.", "The remaining notes are on the crystal's structure and ground state.", "Its volume ends 6% smaller than in the measured structure from which it began. The calculation leaves out thermal and zero-point expansion."], "on_the_method": {"known_error": "We have no test on crystals of molecules or on bands as narrow as its electrons' and holes', whose masses depend strongly on the functional, and whose real carriers often hop as small polarons."}}, "run_times": {"this_property": ["r²SCAN+rVV10 single point with band energies, 5 runs (58 atoms, 24 k-points): from 7 s (bands at 1 k-point) to 41 s (bands at 320 k-points) on 16 vCPUs, summing to 2.2 min.", "BoltzTraP2, band interpolation and Boltzmann transport (58 atoms, 7 bands, 321 irreducible k-points): 4 s on 4 vCPUs (AMD EPYC).", "Together these used 35 vCPU-minutes."]}}